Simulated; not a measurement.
{"formula": "MoCo3", "space_group": "P6_3/mmc", "property": "vacancy", "of": {"defect": "Mo vacancy", "charge": 0}, "method": {"name": "r²SCAN supercell, relaxed in a fixed cell", "program": "dft", "known_error": "In 25 pure metals the vacancy's energy was 0.3 eV from the measured one on average and up to 1.1 eV off; no alloy or metallic compound was checked, and of magnetic compounds only two oxides, whose O vacancies were 0.3 and 0.9 eV too high."}, "notes": ["It is in an antiferromagnetic supercell of 64 atoms that repeats every 9.7 Å.", "The remaining notes are on the crystal's structure and ground state.", "r²SCAN puts the magnetic metals Cr, Fe and Co too low in energy beside many of their compounds, so one that has been made can seem unstable, most of all where that element is among its competing phases.", "A non-collinear magnetic order, of which none was calculated, may be lower.", "r²SCAN can give a metal moments that are too large, or that the real one lacks, and can choose the wrong order."], "caution": "Some of these results are doubtful; see the notes after them.", "values": {"formation_energy_with_its_atom_put_in_its_element_eV": 3.03, "the_same_with_no_atom_moved_eV": 3.24, "element_as": "bcc Mo (space group Im-3m)", "change_of_net_moment_muB": 2.9}, "structure": {"cell": {"a": 5.076, "c": 4.132}, "sites": [["Mo", "2c", "1/3", "2/3", 0.25], ["Co", "6h", 0.8374, 0.6748, 0.25]], "relaxed_in": "r²SCAN", "starting_structure": "a measured one from the Crystallography Open Database"}, "ground_state": {"method": "r²SCAN", "program": "dft", "energy_above_hull_meV_per_atom": 102, "magnetic_order": "antiferromagnetic"}, "notes_on_the_results": {"notes": ["Relaxing moves the nearest atoms: 12 Co by up to 0.11 Å inwards.", "A learned potential (PET-OMat) gave DFT its first guess, and found no other low minimum by pushing the atoms around this vacancy.", "The crystal lies above a mixture that has elemental Mo, so Mo's chemical potential in it may be above the element's, which would raise the energy by as much.", "The remaining notes are on the crystal's structure and ground state.", "In its magnetic order, a distortion strains the crystal by up to 0.9% and shifts atoms by up to 0.02 Å, which is averaged out in the structure that is given."]}, "run_times": {"this_property": ["The learned potential PET-OMat, relaxations of a supercell with a vacancy (63 atoms, 1 defect position): 24 s on 16 vCPUs (Intel Xeon).", "r²SCAN relaxation in a fixed cell, 2 runs (3×3×3 k-mesh, spin-polarised): 2.3 min (64 atoms, 4 steps) and 3.0 min (63 atoms, 5 steps) on 16 vCPUs (AMD EPYC).", "r²SCAN single point, 2 runs (spin-polarised): 27 s (16 atoms, 864 k-points) and 2.0 min (63 atoms, 3×3×3 k-mesh) on 16 vCPUs (AMD EPYC).", "r²SCAN single point (16 atoms, 108 k-points, spin-polarised): 17 s on 4 vCPUs (AMD EPYC).", "r²SCAN single point (63 atoms, 6×6×6 k-mesh, spin-polarised): 5.2 min on 32 vCPUs (AMD EPYC).", "Together these used 5.0 vCPU-hours.", "Its runs, timed or not, include those on the perfect crystal, but not any shared ones behind its element's energy."]}}